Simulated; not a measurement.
{"formula": "Ba2CuFe2F14", "space_group": "C2/c", "property": "electric field gradients and quadrupole couplings", "method": {"name": "r²SCAN+U (U = 3 eV on Cu and 2.5 eV on Fe)", "program": "dft", "known_error": "In our tests on 74 crystals, none a known magnet or with a U, 83 quadrupole couplings lay typically 10% from the measured ones, but small ones can be far off, and in four salts with nearly degenerate d orbitals Fe's Mössbauer splittings were mostly 1.6 to 3 times too large."}, "notes": ["The gradients are for atoms at rest. Vzz is the tensor's principal value of largest size. A coupling is the size of eQVzz/h, for the isotope's tabulated quadrupole moment Q (Stone, IAEA, INDC(NDS)-0833, 2021). A site's number counts its element's sites in the structure's order.", "The gradients are those of the magnetic state, whose order, uneven filling of the orbitals or slight distortion can give a site a gradient or an asymmetry that the structure's symmetry forbids. Where it makes a site's atoms differ, the largest is given. An NQR line leaves out the hyperfine field of that order, which would split it.", "The remaining notes are on the crystal's structure and ground state.", "In our tests on five chlorides and bromides, the gap in r²SCAN with a U was up to 1.5 eV too narrow. We have tested no fluoride, whose gap may be several eV too narrow.", "r²SCAN+U can choose the wrong magnetic order, or give one to a crystal that really has none.", "Where Cu is beyond divalent, the gap and the moments can be false: r²SCAN with a U gave both to LaCuO₃, whose films are paramagnetic metals (Wang et al., arXiv:2504.07369, 2025)."], "caution": "The crystal's structure or ground state is in some doubt; see the notes after the results.", "values": {"sites": {"Ba": {"Vzz_1e21_V_per_m2": -6.28, "asymmetry": 0.13, "isotope": "137Ba", "quadrupole_coupling_size_MHz": 35.9, "highest_NQR_line_MHz": 18.0}, "Cu": {"Vzz_1e21_V_per_m2": -7.83, "asymmetry": 0.05, "Vzz_axis": "towards a neighbouring F", "isotope": "63Cu", "quadrupole_coupling_size_MHz": 41.6, "highest_NQR_line_MHz": 20.8}, "Fe": {"Vzz_1e21_V_per_m2": -2.51, "asymmetry": 0.37}, "F1": {"Vzz_1e21_V_per_m2": 13.4, "asymmetry": 0.08}, "F2": {"Vzz_1e21_V_per_m2": 14.4, "asymmetry": 0.19}, "F3": {"Vzz_1e21_V_per_m2": 13.4, "asymmetry": 0.39}, "F4": {"Vzz_1e21_V_per_m2": 16.2, "asymmetry": 0.23}, "F5": {"Vzz_1e21_V_per_m2": 12.2, "asymmetry": 0.14}, "F6": {"Vzz_1e21_V_per_m2": 7.2, "asymmetry": 0.46}, "F7": {"Vzz_1e21_V_per_m2": 10.8, "asymmetry": 0.07}}}, "structure": {"cell": {"a": 13.958, "b": 5.135, "c": 15.172, "beta": 93.83}, "sites": [["Ba", "8f", 0.1812, 0.4915, 0.1244], ["Cu", "4a", 0, 0, 0], ["Fe", "8f", 0.1174, 0.506, 0.3749], ["F", "8f", 0.0054, 0.466, 0.667], ["F", "8f", 0.0771, 0.0396, 0.1038], ["F", "8f", 0.0692, 0.3106, 0.4797], ["F", "8f", 0.1001, 0.1904, 0.9444], ["F", "8f", 0.1444, 0.2122, 0.315], ["F", "8f", 0.1813, 0.3002, 0.7884], ["F", "8f", 0.2352, 0.5186, 0.9414]], "relaxed_in": "r²SCAN+U (U = 3 eV on Cu and 2.5 eV on Fe)", "starting_structure": "a calculated one from the Alexandria database"}, "ground_state": {"method": "r²SCAN+U", "program": "dft", "energy_above_hull_meV_per_atom": 45, "magnetic_order": "ferrimagnetic", "kind_of_order_is_decided_in_this_method": false}, "notes_on_the_results": {"notes": ["Among the atoms of Cu, Vzz lies along 2 different directions.", "By Löwdin's projections, Cu's d orbitals hold 8.81 electrons, and dxy + dx²−y² − (dxz + dyz)/2 − dz² is −0.05, with z along the axis of Vzz. These counts move charge from anions to cations, so they compare only between sites with like neighbours, and to about 0.03 electron. A positive imbalance makes Vzz more positive, but uneven p orbitals, which aren't counted, often outweigh it.", "The remaining notes are on the crystal's structure and ground state.", "The magnetic order is undecided, since the lowest states are too close to rank with confidence.", "The electrons with a U may settle in several states, and this is the lowest that a search found in this cell."]}, "run_times": {"this_property": ["r²SCAN+U single point with electric field gradients, 2 runs (38 atoms, spin-polarised): 94 s (192 k-points) and 2.0 min (108 k-points) on 16 vCPUs.", "r²SCAN+U single point (38 atoms, 180 k-points, spin-polarised): 7.0 min on 16 vCPUs (Intel Xeon).", "Together these used 2.8 vCPU-hours."]}}